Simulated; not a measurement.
{"formula": "Rh12Ir3Pt", "space_group": "P4/mmm", "property": "relaxed structure and formation energy", "method": {"name": "r²SCAN", "program": "dft", "known_error": "On alloys and other crystals with few anions or none in our tests, it missed measured formation enthalpies by 0.05 eV per atom and volumes by 1.5% on average. Its competing phases and elements may have used any of our builds. Put on one zero, their energies agreed within 0.13 meV per atom in nine of ten, but about one magnetic run in fifty ended in another state."}, "notes": ["A learned potential took the relaxation's first steps, and DFT finished it. No distortion of lower symmetry was looked for, except any that an order of spins or orbitals brings, so the crystal may be unstable against one.", "The values with spin–orbit coupling rest on a further run, with no atom moved. All the others leave it out.", "The hull is built from a list of measured and predicted phases of these elements, in the same method. Most of those were relaxed by a learned potential and then loosely by DFT, which in a few left the potential's cell as it was.", "In our tests the cohesive energies of 22 transition metals missed by 0.4 eV per atom on average, and a compound carries its elements' errors in proportion.", "The states at the Fermi level are averaged over about 0.1 eV.", "A label such as Rh1 counts that element's sites, in the structure's order.", "The formation energy is relative to fcc Rh, fcc Ir and fcc Pt.", "Our list of phases has no other structure of this formula, so none was compared."], "structure": {"cell": {"a": 3.815, "c": 15.278}, "sites": [["Rh", "1a", 0, 0, 0], ["Rh", "1b", 0, 0, 0.5], ["Rh", "2g", 0, 0, 0.2485], ["Rh", "4i", 0, 0.5, 0.1245], ["Rh", "4i", 0, 0.5, 0.3722], ["Ir", "1c", 0.5, 0.5, 0], ["Ir", "2h", 0.5, 0.5, 0.2503], ["Pt", "1d", 0.5, 0.5, 0.5]], "relaxed_in": "r²SCAN", "before_relaxation": {"source": "a calculated one from the Alexandria database", "space_group": "P4/mmm", "cell": {"a": 3.854, "c": 15.429}, "sites": [["Rh", "1a", 0, 0, 0], ["Rh", "1b", 0, 0, 0.5], ["Rh", "2g", 0, 0, 0.2487], ["Rh", "4i", 0, 0.5, 0.1245], ["Rh", "4i", 0, 0.5, 0.3722], ["Ir", "1c", 0.5, 0.5, 0], ["Ir", "2h", 0.5, 0.5, 0.25], ["Pt", "1d", 0.5, 0.5, 0.5]]}}, "values": {"formation_energy_eV_per_atom": -0.019, "energy_above_hull_meV_per_atom": 6, "cohesive_energy_eV_per_atom": 5.79, "band_gap_eV": 0.0, "states_at_fermi_level_per_eV_per_atom": 1.15, "unenhanced_sommerfeld_coefficient_mJ_per_K2_per_mol_of_atoms": 2.71, "density_g_per_cm3": 14.98, "volume_Å3_per_atom": 13.9, "magnetic_order": "none", "formation_energy_with_spin_orbit_eV_per_atom": -0.028, "band_gap_with_spin_orbit_eV": 0.0, "states_at_fermi_level_with_spin_orbit_per_eV_per_atom": 1.15, "dimensions_of_bonding": 3, "is_polar": false, "nearest_neighbours_Å": {"Rh–Ir": 2.67, "Rh–Rh": 2.68, "Rh–Pt": 2.7}, "neighbours": {"Rh1, Rh3 and Rh4": "8 Rh at 2.68 to 2.70 Å and 4 Ir at 2.69 to 2.71 Å [cuboctahedron]", "Rh2": "4 Pt at 2.70 Å and 8 Rh at 2.73 Å [cuboctahedron]", "Rh5": "2 Ir at 2.67 Å, 8 Rh (2 at 2.68, 4 at 2.70 and 2 at 2.73 Å) and 2 Pt at 2.73 Å [cuboctahedron]", "Ir1 and Ir2": "12 Rh at 2.67 to 2.71 Å [cuboctahedron]", "Pt": "12 Rh (4 at 2.70 and 8 at 2.73 Å) [cuboctahedron]"}, "shortest_distances_of_other_pairs_Å": {"Ir–Pt": 3.81, "Ir–Ir": 3.82, "Pt–Pt": 3.82}, "lowest_mixture_of_other_formulas": [{"formula": "Rh6IrPt", "space_group": "P4/mmm", "share_of_atoms": 0.5, "formation_energy_eV_per_atom": -0.029, "structure_is_from": "OQMD"}, {"formula": "Rh4Ir", "space_group": "I4/m", "share_of_atoms": 0.312, "formation_energy_eV_per_atom": -0.018, "structure_is_from": "Alexandria"}, {"formula": "Rh2Ir", "space_group": "Immm", "share_of_atoms": 0.188, "formation_energy_eV_per_atom": -0.025, "structure_is_from": "Alexandria"}], "energy_above_that_mixture_meV_per_atom": 6}, "notes_on_the_results": {"notes": ["No lower state came from starting with parallel or opposed spins."]}, "run_times": {"relaxation_and_ground_state": ["The learned potential PET-MAD, first guess at the structure, which DFT may not use (16 atoms): 13 s on 4 vCPUs (Intel Xeon).", "r²SCAN single point, 4 runs (16 atoms): from 16 s (196 k-points, light settings) to 26 s (200 k-points, light settings) on 4 vCPUs (Intel Xeon), summing to 87 s.", "r²SCAN single point, 18 runs: from 8 s (16 atoms, 243 k-points, spin-polarised, light settings) to 42 s (16 atoms, 972 k-points) on 16 vCPUs, summing to 6.0 min.", "r²SCAN relaxation (16 atoms, 196 k-points, 4 steps): 18 s on 16 vCPUs (Intel Xeon).", "r²SCAN single point with band energies (16 atoms, 200 k-points, bands at 111 k-points): 29 s on 16 vCPUs (Intel Xeon).", "r²SCAN single point with density of states (16 atoms, 98 k-points, 784-point k-mesh for the density of states): 15 s on 16 vCPUs (Intel Xeon).", "r²SCAN+SOC single point with density of states (16 atoms, 98 k-points, 784-point k-mesh for the density of states): 60 s on 16 vCPUs (Intel Xeon).", "Together these used 2.3 vCPU-hours."]}}